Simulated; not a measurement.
{"property": "adsorption energy", "adsorbate": "OH", "adsorbate_name": "hydroxyl radical", "adsorbate_formula": "HO", "surface": "bare Ta(110)", "series": ["Adsorption of OHx on bare Ta(110), changing the number of H", "Adsorption of OH on the close-packed faces of bare metals, changing the metal"], "definition": "The energy of the slab with one adsorbate, less those of the relaxed clean slab and the free adsorbate, so that a negative one means binding. It has no zero-point, thermal or spin–orbit term.", "method": "Plane-wave PAW DFT, with a dipole correction and Gaussian smearing of 0.2 eV, extrapolated to none. r²SCAN+rVV10 relaxed the slabs at a cutoff of 570 eV with a shifted 3×3 mesh. rev-vdW-DF2, vdW-DF2 and RPBE each relaxed the lowest structure and its references again, with no search of its own (so a looser form may be lower in it) and with the slab scaled to its own lattice, at 510 eV (570 for vdW-DF2). The free adsorbate is in a box, at Γ with 0.01 eV of smearing. The DFT code's cutoffs are the middle of a smooth edge, and its single points have its search for lower electronic states. The slab's runs have no spin, and that with the adsorbate was tested for a magnetic state.", "slab": "The slab was cut from the bulk crystal, with 4 atomic layers. The lowest 2 are held at the bulk's places. Its cell has 64 Ta, and one adsorbate on one side, which is 0.81 per nm².", "search": "The learned potential PET-MAD with D3 and another learned potential proposed poses from 208 starts and 24 further moves. DFT took a few steps in 8 trials, and went on to relax 3. The search was for the whole molecule, and didn't look for its reactions, whose products may lie much lower. Starts were put in contact, so a barrier may lie between the gas and a structure here.", "known_errors": "Against 21 measured energies of atoms, CH₃, CO and NO on late transition metals, most at a higher coverage than ours, r²SCAN+rVV10 failed our check. It missed them by 0.55 eV on average (23% of their mean), always binding too strongly, and changes between like cases by 0.14 eV (38%). The other methods' errors in the energies were 20% in rev-vdW-DF2, 8% in vdW-DF2 and 8% in RPBE. For CO and NO alone r²SCAN+rVV10's error was 51%, and it put CO on another site on 4 of 5 metals where it is measured on top. Against the RPA on its own structures, on Cu, Ru, Mo and TiN, r²SCAN+rVV10 bound molecules more strongly by 0.42 eV on average (44%, in 38 cases), and atoms and radicals by 0.45 eV (12%, in 17). rev-vdW-DF2 did so by 21% and 13%. In 70 random cases, two searches that were at least as thorough as this one differed by over 0.05 eV in five (by up to 1.2 eV, or about 50%), and in a sixth only one of them found a minimum with the molecule whole. So a lower structure is missed in a few per cent or more. In 25 cases, 1.3 to 2 times the area moved the energy by 0.02 eV on average (1%), and 0.19 at most. On ten metallic faces two more held layers moved CO's and O's energies by 0.06 eV on average (2%), and by 0.13 at most.", "adsorption_energy_eV": {"r²SCAN+rVV10": -5.3, "rev-vdW-DF2": -5.14, "vdW-DF2": -4.72, "RPBE": -4.53}, "agreement": "The 4 functionals agree on the sign. They span 0.77 eV, or 15% of r²SCAN+rVV10's value.", "lower_product_from_another_start": {"about": "So in r²SCAN+rVV10 the whole adsorbate is at best metastable. The barrier to this wasn't calculated and may be high, and other products may lie lower.", "binding": "It is split into O (bonded to the surface's Ta) and H (bonded to the surface's Ta). Within the adsorbate 1 O–H bond opened.", "energy_from_the_same_zero_eV": {"r²SCAN+rVV10": -6.95, "rev-vdW-DF2": -6.64, "vdW-DF2": -6.25, "RPBE": -6.07}}, "in_r²SCAN+rVV10": {"geometry": {"about": "A bond here is a distance within 0.4 Å of the sum of two covalent radii, or 0.3 Å with H.", "binding": "Its O is bonded to 3 Ta of the surface, in a hollow with no atom of the next layer beneath it.", "bonds_to_the_surface": {"adsorbate O to surface Ta": {"ang": [2.19, 2.19, 2.28], "bond_index_ICOBI": [0.37, 0.37, 0.28]}}, "height_of_its_lowest_O_over_the_outermost_Ta_ang": 1.34, "its_most_changed_bonds_free_and_adsorbed_ang": {"O–H": [[0.973, 0.965]]}, "largest_move_in_the_slab_but_for_H_ang": {"Ta": 0.09}, "shortest_distance_to_its_periodic_images_ang": 11.41}, "parts_of_the_energy_eV": {"straining_the_slab": 0.09, "straining_the_adsorbate": 0.01, "joining_the_two_in_those_shapes": -5.4}, "rVV10's_term_within_the_whole_eV": -0.14, "bader_charges_e": {"net_on_the_adsorbate's_atoms": -0.73, "at_its_closest_bonds_before_and_after": {"adsorbate O": [-0.56, -1.35], "surface Ta": [-0.13, 0.15]}}, "dipole_of_the_free_adsorbate_debye": 1.64, "work_function_clean_and_covered_eV": [4.98, 4.59], "d_band_centre_of_the_clean_site_from_the_fermi_level_eV": {"Ta": 1.24}, "moments_muB": {"free_adsorbate": 1.0, "clean_slab": 0.0, "slab_with_the_adsorbate": 0.0, "of_which_on_the_adsorbate_by_hirshfeld": 0.0}, "vibrations": {"about": "Harmonic and unscaled. The slab is fixed. Modes against the surface are rough, and those under 100 cm⁻¹ aren't listed.", "free_per_cm": [3716], "adsorbed_per_cm": [3759, 703, 599, 420, 304, 185], "change_of_zero_point_energy_on_adsorption_eV": 0.14}, "structure": {"about": "In Å, from the slab's nearest atom, with z along the outward normal.", "cell_ang": [[11.41, 0.0, 0.0], [-3.803, 10.757, 0.0], [0.0, 0.0, 24.0]], "adsorbate": ["O 1.42 1.06 1.29", "H 1.45 1.04 2.26"], "nearest_atoms_of_the_slab": ["Ta 0.00 0.00 0.00", "Ta 1.95 2.75 0.00", "Ta 2.93 -0.01 -0.04", "Ta -1.00 2.77 -0.08", "Ta 0.97 1.38 -2.26", "Ta 0.98 -2.66 -0.07", "Ta 4.78 2.71 -0.07", "Ta 1.92 -1.31 -2.29", "Ta 3.82 1.38 -2.29", "Ta -2.83 0.05 -0.04"]}}, "as_the_other_functionals_relaxed_it": {"rev-vdW-DF2": {"lattice_longer_by_percent": 0.2, "bond_from_its_O_to_Ta_ang": 2.21}, "vdW-DF2": {"lattice_longer_by_percent": 2.7, "bond_from_its_O_to_Ta_ang": 2.28}, "RPBE": {"lattice_longer_by_percent": 1.4, "bond_from_its_O_to_Ta_ang": 2.24}}, "orbital_levels_from_the_vacuum_eV": {"about": "An empty level within 1.2 eV of the vacuum is left out.", "r²SCAN+rVV10": {"free_adsorbate": {"highest_filled": -7.69, "lowest_empty": -5.34}}}, "runs_below": "They are those on the slab with its adsorbate, and any that ran out of memory. The references' had like inputs, and are left out with their warnings. The first steps were stopped after six on purpose, which the DFT code can call a failure.", "run_times": ["relaxations with a learned potential, and not DFT (66 atoms): 8 s on one shared H100.", "search for poses with the learned potential PET-MAD-S 1.6.0 and D3 (66 atoms): 210 s on 16 vCPUs (AMD EPYC).", "run in the DFT code that needed more memory, 10 runs: 186 to 841 s each on 8 vCPUs (AMD EPYC).", "r²SCAN+rVV10 first steps from several poses in the DFT code, 2 runs (66 atoms): 1,536 to 1,625 s each on 16 vCPUs (AMD EPYC).", "r²SCAN+rVV10 relaxation, 2 runs (66 atoms): 358 to 919 s each on 16 vCPUs (AMD EPYC).", "r²SCAN+rVV10 forces at displaced structures, for vibrations, in the DFT code (66 atoms): 1,721 s on 16 vCPUs (AMD EPYC).", "r²SCAN+rVV10 single point (66 atoms): 2,541 s on 16 vCPUs (AMD EPYC).", "r²SCAN+rVV10 single point (66 atoms): 887 s on 8 vCPUs (AMD EPYC).", "rev-vdW-DF2 relaxation, 2 runs (66 atoms): 316 to 527 s each on 8 vCPUs (AMD EPYC).", "rev-vdW-DF2 single point, 2 runs (66 atoms): 216 to 228 s each on 8 vCPUs (AMD EPYC).", "vdW-DF2 relaxation, 2 runs (66 atoms): 367 to 376 s each on 16 vCPUs (AMD EPYC).", "vdW-DF2 single point, 2 runs (66 atoms): 302 to 376 s each on 8 vCPUs (AMD EPYC).", "RPBE relaxation, 2 runs (66 atoms): 476 to 592 s each on 8 vCPUs (AMD EPYC).", "RPBE single point, 2 runs (66 atoms): 271 to 278 s each on 8 vCPUs (AMD EPYC)."]}